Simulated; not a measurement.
{"formula": "SrCa2SbO6", "space_group": "R-3", "property": "magnetic ordering temperature, exchange couplings and magnons", "method": {"name": "r²SCAN linear response, with a classical Monte Carlo", "program": "The DFT code and UppASD 6.0.2"}, "notes": ["These values belong to the calculated collinear order, which may well not be the real one, and another order would have others.", "The spins are turned slightly, with all the electrons free to relax, and the energy is mapped on E = −Σ J e·e over pairs of unit vectors, so a positive J favours parallel spins.", "The Curie–Weiss temperature is much rougher than an ordering temperature, and can have the wrong sign where couplings compete.", "A coupling's neighbours are the number of such pairs that an atom of its first site has, on average.", "The values leave out spin–orbit coupling.", "The remaining notes are on the crystal's structure and ground state.", "r²SCAN can give a metal moments that are too large, or that the real one lacks, and can choose the wrong order."], "caution": "Some of these results are doubtful; see the notes after them.", "structure": {"cell": {"a": 5.963, "c": 14.362}, "sites": [["Sr", "3a", 0, 0, 0], ["Ca", "6c", 0, 0, 0.2816], ["Sb", "3b", 0, 0, 0.5], ["O", "18f", 0.0126, 0.2718, 0.5834]], "relaxed_in": "r²SCAN", "starting_structure": "a calculated one from the Alexandria database"}, "values": {"curie_temperature_K": 79, "mean_field_temperature_K": 129, "curie_weiss_temperature_K": 129, "model_keeps_the_order": true, "magnon_bandwidth_meV": 633, "spin_wave_stiffness_meV_Å2": 534, "exchange_stiffness_pJ_per_m": 1.5, "mean_spins_with_what_they_induce_μB": {"O": 0.17}, "chief_couplings": [{"pair": "O–O", "distance_Å": 2.74, "neighbours": 2, "J_meV": 5.3}, {"pair": "O–O", "distance_Å": 2.87, "neighbours": 2, "J_meV": 2.8}, {"pair": "O–O", "distance_Å": 3.03, "neighbours": 1, "J_meV": 2.7}, {"pair": "O–O", "distance_Å": 3.23, "neighbours": 2, "J_meV": -0.13}, {"pair": "O–O", "distance_Å": 3.68, "neighbours": 1, "J_meV": 0.1}, {"pair": "O–O", "distance_Å": 3.75, "neighbours": 2, "J_meV": 0.18}, {"pair": "O–O", "distance_Å": 3.97, "neighbours": 1, "J_meV": 9.8}, {"pair": "O–O", "distance_Å": 4.95, "neighbours": 1, "J_meV": 2.6}, {"pair": "O–O", "distance_Å": 5.8, "neighbours": 2, "J_meV": 0.8}, {"pair": "O–O", "distance_Å": 5.8, "neighbours": 3, "J_meV": 0.1}, {"pair": "O–O", "distance_Å": 6.85, "neighbours": 1, "J_meV": 0.6}]}, "ground_state": {"method": "r²SCAN", "program": "dft", "energy_above_hull_meV_per_atom": 140, "magnetic_order": "ferromagnetic", "kind_of_order_is_decided_in_this_method": false}, "notes_on_the_results": {"notes": ["No d or f shell in it has a moment of over 0.25 μB, so the model takes the atoms with the largest moments for its spins. Such moments needn't act as rigid spins, so its temperatures may be far off.", "An oxide or a halide without a gap is often a false metal, whose couplings can be far from the real crystal's.", "In this calculation it is a metal.", "All of one atom's couplings add up to: O +33.3 meV. The model fades them out between 12 and 24 Å, and each sum is of the faded ones, though the chief couplings are given whole.", "In the model this order is stable against every small turn, so no spiral, canting or other order lies lower.", "Moments this small change their size as they turn, which the model leaves out, so the temperatures may be wrong by a factor of two or more.", "The magnons are from linear spin-wave theory without anisotropy. Their stiffness is the geometric mean of three principal values that run from 500 to 610 meV Å². The higher magnons would be broadened by the electrons' spin flips. The model holds these small moments at a fixed size, so its magnons may be far off.", "The response is on a k-mesh of 729 points, with a smearing of 0.1 eV.", "A metal's distant couplings converge slowly. In our test on 142 metals of up to 16 atoms, by the force theorem, a k-mesh 1.5 times as fine, with the couplings faded out by 36 Å, changed the mean-field temperature by a median 1%. It changed those stiffnesses and magnon speeds that we would give as values by a median 3%, and one in ten by over 14%, and it reversed the order's stability against small turns in 9 of the metals.", "The remaining notes are on the crystal's structure and ground state.", "The magnetic order is undecided, since a rougher run with opposed spins, which are slight within the atomic spheres, ended near or below parallel spins and wasn't followed up.", "The crystal's carriers and moments are those of holes in its anions' p bands. A functional without exact exchange spreads such holes too far, and so can a hybrid on the same symmetric structure. A real crystal would probably trap them, on single anions or in bonds between two, and not be a magnetic metal."]}, "run_times": {"this_property": ["r²SCAN single point (10 atoms, 5×5×5 k-mesh, spin-polarised, light settings): 14 s on 4 vCPUs (Intel Xeon).", "r²SCAN single point with exchange couplings (10 atoms, 9×9×9 k-mesh, spin-polarised): 9.8 min on 8 vCPUs (Intel Xeon).", "UppASD, classical Heisenberg Monte Carlo temperature scan with the model's ground state and spin waves (6 spins and 7,041 couplings per cell, supercells of some thousands of spins): 6.8 min on 2 vCPUs (AMD EPYC).", "Together these used 93 vCPU-minutes."]}}